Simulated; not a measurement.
{"formula": "C6H15N3O9", "space_group": "P2_1", "property": "Bader charges", "method": {"name": "r²SCAN+rVV10, with Bader's analysis of the density", "program": "our DFT code", "known_error": "In our tests on over 100 crystals, our DFT code's and VASP's mean charges of an element differed by 0.01 e in the median, and by about 0.3 e at most, in perchlorates, where our DFT code's match a calculation with all the electrons."}, "notes": ["Sites are numbered by element in the order of the structure's list, and are given only where an element's atoms differ by 0.05 e or more.", "A Bader charge is not an oxidation state: in a salt it's usually smaller, and in an alloy it also counts how the atoms share the space.", "Our own script averages the atoms' charges, and gives any maximum of the density on a bond between two like atoms of a non-metal or metalloid to those atoms.", "The remaining notes are on the crystal's structure and ground state.", "In a crystal of molecules, the gap in r²SCAN+rVV10 was typically 35 to 45% narrower than by G₀W₀ in our tests."], "values": {"mean_charges_e": {"C": 0.85, "H": 0.36, "O": -1.02, "N": -0.47}, "charges_of_unlike_sites_e": {"C1": 1.73, "C2": 0.29, "C3": 0.53, "C4": 0.29, "C5": 1.76, "C6": 0.52, "H1": 0.52, "H2": 0.67, "H3": 0.5, "H4": 0.06, "H5": 0.12, "H6": 0.5, "H7": 0.49, "H8": 0.61, "H9": 0.52, "H10": 0.62, "H11": 0.1, "H12": 0.51, "H13": 0.05, "H14": 0.07, "H15": 0.08, "O1": -1.26, "O2": -1.25, "O3": -0.55, "O4": -0.61, "O5": -1.28, "O6": -1.27, "O7": -1.17, "O8": -0.57, "O9": -1.19, "N1": 0.89, "N2": -1.15, "N3": -1.15}, "mean_basin_volumes_Å3": {"C": 6.1, "H": 3.6, "O": 15.5, "N": 9.8}}, "structure": {"cell": {"a": 5.847, "b": 8.011, "c": 11.343, "beta": 99.74}, "sites": [["C", "2a", 0.0478, 0, 0.3626], ["C", "2a", 0.2329, 0.8892, 0.4337], ["C", "2a", 0.3001, 0.15, 0.8502], ["C", "2a", 0.3552, 0.1822, 0.9837], ["C", "2a", 0.3897, 0.6492, 0.966], ["C", "2a", 0.4601, 0.8988, 0.3846], ["H", "2a", 0.0332, 0.1184, 0.0251], ["H", "2a", 0.139, 0.5163, 0.8013], ["H", "2a", 0.1145, 0.9357, 0.5943], ["H", "2a", 0.1151, 0.17, 0.8179], ["H", "2a", 0.1696, 0.7605, 0.4275], ["H", "2a", 0.222, 0.9524, 0.0324], ["H", "2a", 0.2564, 0.0981, 0.1382], ["H", "2a", 0.2304, 0.9173, 0.8195], ["H", "2a", 0.3303, 0.0605, 0.5721], ["H", "2a", 0.2918, 0.328, 0.4884], ["H", "2a", 0.3186, 0.3125, 0.002], ["H", "2a", 0.3844, 0.8605, 0.6136], ["H", "2a", 0.3977, 0.2397, 0.8066], ["H", "2a", 0.4206, 0.8743, 0.2888], ["H", "2a", 0.4655, 0.5238, 0.6025], ["O", "2a", 0.0079, 0.958, 0.25], ["O", "2a", 0.0474, 0.6126, 0.5915], ["O", "2a", 0.0683, 0.3628, 0.177], ["O", "2a", 0.1793, 0.449, 0.3599], ["O", "2a", 0.2407, 0.716, 0.0179], ["O", "2a", 0.3518, 0.5554, 0.8752], ["O", "2a", 0.3678, 0.9867, 0.8216], ["O", "2a", 0.3653, 0.2497, 0.2869], ["O", "2a", 0.3759, 0.2788, 0.5623], ["N", "2a", 0.204, 0.3539, 0.2734], ["N", "2a", 0.2055, 0.0787, 0.0483], ["N", "2a", 0.2686, 0.9389, 0.5615]], "relaxed_in": "r²SCAN+rVV10", "starting_structure": "a measured one from the Crystallography Open Database"}, "ground_state": {"method": "r²SCAN+rVV10", "program": "our DFT code", "energy_above_hull_meV_per_atom": 260, "magnetic_order": "none"}, "run_times": {"this_property": ["Our DFT code, r²SCAN+rVV10 single point with Bader charges (66 atoms, 84 k-points): 33 s on 16 vCPUs (Intel Xeon)."]}}